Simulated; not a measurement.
{"formula": "SbOF", "space_group": "Pnma", "property": "spin–orbit splittings at the band edges", "method": {"name": "r²SCAN with spin–orbit coupling", "program": "dft", "known_error": "In our tests on 11 semiconductors with no atom heavier than tellurium, r²SCAN's split-off energies were typically 5% under the measured ones (in Carrier and Wei, arXiv:cond-mat/0403409), while its gaps are usually too narrow, and its spin splittings have had only one test against measurement (Sakano et al., arXiv:1205.3005)."}, "notes": ["The bands, and so the gap, were made self-consistent with spin–orbit coupling, with no atom moved.", "The crystal has an inversion, which with time reversal keeps every level twofold, so no band's spins are split.", "The remaining notes are on the crystal's structure and ground state.", "A crystal with this formula and space group has been made, but this one began from another, predicted structure, and needn't have the same arrangement of atoms.", "The gap in r²SCAN+rVV10 is typically 20 to 30% too narrow, by our tests."], "caution": "The crystal's structure or ground state is in some doubt; see the notes after the results.", "values": {"r²SCAN_gap_without_the_coupling_eV": 3.36, "r²SCAN_gap_with_the_coupling_eV": 3.3, "valence_top_at": "Γ", "conduction_bottom_at": "Γ", "valence_spin_splitting_meV": 0, "valence_spin_splitting_coefficient_α_eV_Å": 0, "conduction_spin_splitting_meV": 0, "conduction_spin_splitting_coefficient_α_eV_Å": 0}, "structure": {"cell": {"a": 12.062, "b": 3.518, "c": 4.068}, "sites": [["Sb", "4c", 0.1474, 0.25, 0.2885], ["O", "4c", 0.251, 0.25, 0.905], ["F", "4c", 0.4125, 0.25, 0.4847]], "relaxed_in": "r²SCAN+rVV10", "starting_structure": "a calculated one from the Alexandria database"}, "ground_state": {"method": "r²SCAN+rVV10", "program": "dft", "energy_above_hull_meV_per_atom": 57, "magnetic_order": "none"}, "notes_on_the_results": {"notes": ["Without the coupling, neither edge is a threefold level that lies clear of the other bands, so no split-off energy is given.", "The remaining notes are on the crystal's structure and ground state.", "The crystal's relaxation moved far from the starting structure.", "The crystal lies 57 meV per atom above another structure of this formula, a measured one (COD 1528321) in space group Pnma too, whose strongest bonds, judged by their lengths, form chains."]}, "run_times": {"this_property": ["r²SCAN single point, 2 runs (12 atoms): 8 s (48 k-points) and 15 s (224 k-points) on 4 vCPUs (AMD EPYC).", "r²SCAN single point with band energies, 2 runs (12 atoms, 48 k-points): 7 s (bands at 4 k-points) and 17 s (bands at 96 k-points) on 4 vCPUs (AMD EPYC).", "r²SCAN+SOC single point with band energies (12 atoms, 48 k-points, with a search for the band edges over many further k-points): 9 s on 16 vCPUs (AMD EPYC).", "Together these used 5.5 vCPU-minutes."]}}